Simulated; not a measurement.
{"formula": "CuPdBr4", "space_group": "C2/m", "property": "relaxed structure and formation energy", "method": {"name": "r²SCAN+rVV10", "program": "dft", "known_error": "On crystals of molecules or chains in our tests, it missed measured formation enthalpies by 0.07 eV per atom and volumes by 3% on average. Its competing phases and elements may have used any of our builds. Put on one zero, their energies agreed within 0.13 meV per atom in nine of ten, but about one magnetic run in fifty ended in another state."}, "notes": ["The hull is built from a list of measured and predicted phases of these elements, in the same method. Most of those were relaxed by a learned potential and then loosely by DFT, which in a few left the potential's cell as it was.", "In our tests the cohesive energies of 22 transition metals missed by 0.4 eV per atom on average, and a compound carries its elements' errors in proportion.", "A label such as Br1 counts that element's sites, in the structure's order.", "The formation energy is relative to fcc Cu, fcc Pd (ferromagnetic in r²SCAN+rVV10, unlike the real metal; the moments lower that metal by about 10 meV per Pd atom) and solid Br₂.", "Our list of phases has no other structure of this formula, so none was compared.", "r²SCAN binds monovalent Cu in halides too weakly against divalent Cu and the metal, by 0.3 to 0.5 eV for each Cu atom in our tests against measurement. So it makes the real CuCl, CuBr and CuI unstable, and halides with less Cu too stable.", "Its gap is called direct or indirect in the zone of the magnetic cell, which is 4 times as large as the crystal's primitive cell and folds its bands.", "Without a U, the gap in r²SCAN+rVV10 of a compound with moments on an open d shell can be several times too narrow.", "r²SCAN+rVV10 can choose the wrong magnetic order, or give one to a crystal that really has none."], "structure": {"cell": {"a": 12.192, "b": 3.504, "c": 7.431, "beta": 90.48}, "sites": [["Cu", "2a", 0, 0, 0], ["Pd", "2d", 0, 0.5, 0.5], ["Br", "4i", 0.1232, 0, 0.6123], ["Br", "4i", 0.3754, 0, 0.9085]], "relaxed_in": "r²SCAN+rVV10", "before_relaxation": {"source": "a calculated one from the Alexandria database", "space_group": "C2/m", "cell": {"a": 13.259, "b": 3.545, "c": 8.704, "beta": 94.71}, "sites": [["Cu", "2a", 0, 0, 0], ["Pd", "2d", 0, 0.5, 0.5], ["Br", "4i", 0.1116, 0, 0.6129], ["Br", "4i", 0.3819, 0, 0.9221]]}}, "values": {"formation_energy_eV_per_atom": -0.384, "energy_above_hull_meV_per_atom": 27, "cohesive_energy_eV_per_atom": 2.8, "band_gap_eV": 0.59, "gap_is_direct": false, "least_direct_gap_eV": 0.63, "density_g_per_cm3": 5.12, "volume_Å3_per_atom": 26.45, "magnetic_order": "antiferromagnetic", "kind_of_order_is_decided_in_this_method": true, "net_moment_μB_per_formula_unit": 0.0, "dimensions_of_bonding": 1, "is_polar": false, "nearest_neighbours_Å": {"Cu–Br": 2.41, "Pd–Br": 2.45}, "neighbours": {"Cu": "6 Br (4 at 2.41 and 2 at 3.26 Å) [CuBr₄ square, angles 87 to 93°]", "Pd": "6 Br (4 at 2.45 and 2 at 3.41 Å) [PdBr₄ square]", "Br1": "2 Pd at 2.45 Å (91° apart) and 1 Cu at 3.26 Å", "Br2": "2 Cu at 2.41 Å (93° apart) and 1 Pd at 3.41 Å"}, "shortest_distances_of_other_pairs_Å": {"Cu–Cu": 3.5, "Pd–Pd": 3.5}, "lowest_mixture_of_other_formulas": [{"formula": "CuBr2", "space_group": "C2/m", "share_of_atoms": 0.5, "formation_energy_eV_per_atom": -0.422, "structure_is_from": "the Materials Project"}, {"formula": "PdBr2", "space_group": "P2_1/c", "share_of_atoms": 0.5, "formation_energy_eV_per_atom": -0.4, "structure_is_by_analogy": true}], "energy_above_that_mixture_meV_per_atom": 27}, "notes_on_the_results": {"notes": ["DFT reaches this structure both by itself and after a learned potential has taken the relaxation's first steps. No distortion of lower symmetry was looked for, except any that an order of spins or orbitals brings, so the crystal may be unstable against one.", "Through its 6 Br, Cu shares edges with 2 Cu and 4 Pd. Through its 6 Br, Pd shares edges with 4 Cu and 2 Pd.", "The strongest bonds, judged by their lengths, form chains, and the shortest contact between those is Cu–Br at 3.26 Å."]}, "run_times": {"relaxation_and_ground_state": ["The learned potential PET-MAD, first guess at the structure, which DFT may not use (6 atoms): 11 s on 4 vCPUs (AMD EPYC).", "r²SCAN+rVV10 single point, 12 runs: from 11 s (6 atoms, 60 k-points, spin-polarised) to 30 s (12 atoms, 40 k-points, spin-polarised, light settings) on 4 vCPUs (Intel Xeon), summing to 3.9 min.", "r²SCAN+rVV10 single point, 9 runs (spin-polarised): from 8 s (6 atoms, 320 k-points) to 35 s (24 atoms, 48 k-points, light settings) on 16 vCPUs (Intel Xeon), summing to 2.4 min.", "r²SCAN+rVV10 relaxation, 8 runs (spin-polarised): from 6 s (6 atoms, 60 k-points, 2 steps) to 1.9 min (24 atoms, 32 k-points, 7 steps) on 16 vCPUs (Intel Xeon), summing to 5.7 min.", "r²SCAN+rVV10 single point with band energies, 2 runs (24 atoms, 96 k-points, spin-polarised): 2.6 min (bands at 74 k-points) and 3.4 min (bands at 154 k-points) on 16 vCPUs (Intel Xeon).", "Together these used 4.0 vCPU-hours."]}}